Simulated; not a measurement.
{"formula": "Cs2NaInP2", "space_group": "Ibam", "property": "electric field gradients and quadrupole couplings", "method": {"name": "r²SCAN+rVV10", "program": "dft", "known_error": "In our tests on 74 crystals, 83 quadrupole couplings of various elements lay typically 10% from the measured ones, and within 25% four times in five, though small ones can be far off."}, "notes": ["The gradients are for atoms at rest. Vzz is the tensor's principal value of largest size. A coupling is the size of eQVzz/h, for the isotope's tabulated quadrupole moment Q (Stone, IAEA, INDC(NDS)-0833, 2021).", "Spin–orbit coupling is left out, which can move the gradients at and beside In. In our tests it moved some heavy elements' by next to nothing, and Bi's in Bi₂Se₃ by over half.", "The remaining notes are on the crystal's structure and ground state.", "The gap in r²SCAN+rVV10 is typically 20 to 30% too narrow, by our tests."], "values": {"sites": {"Cs": {"Vzz_1e21_V_per_m2": -4.14, "asymmetry": 0.11, "isotope": "133Cs", "quadrupole_coupling_size_MHz": 0.343, "highest_NQR_line_MHz": 0.073}, "Na": {"Vzz_1e21_V_per_m2": 1.07, "asymmetry": 0.23, "isotope": "23Na", "quadrupole_coupling_size_MHz": 2.68, "highest_NQR_line_MHz": 1.35}, "In": {"Vzz_1e21_V_per_m2": -0.74, "asymmetry": 0.77, "Vzz_axis": "along a", "isotope": "115In", "quadrupole_coupling_size_MHz": 13.9, "highest_NQR_line_MHz": 2.19}, "P": {"Vzz_1e21_V_per_m2": -5.49, "asymmetry": 0.07}}}, "structure": {"cell": {"a": 6.792, "b": 16.158, "c": 6.7}, "sites": [["Cs", "8j", 0.2297, 0.1769, 0], ["Na", "4a", 0, 0, 0.25], ["In", "4b", 0.5, 0, 0.25], ["P", "8j", 0.2139, 0.4114, 0]], "relaxed_in": "r²SCAN+rVV10", "starting_structure": "a calculated one, made by putting other elements into a structure from the Materials Project or the Crystallography Open Database and relaxing it with the learned potential PET-OMat"}, "ground_state": {"method": "r²SCAN+rVV10", "program": "dft", "energy_above_hull_meV_per_atom": 0, "magnetic_order": "none"}, "notes_on_the_results": {"notes": ["By Löwdin's projections, In's p orbital along the axis of Vzz holds 0.64 electrons, and the two across it 0.57 each on average. These counts move charge from anions to cations, so they compare only between sites with like neighbours, and to about 0.03 electron. In our tests an imbalance of under 0.2 electron followed the gradient poorly."]}, "run_times": {"this_property": ["r²SCAN+rVV10 single point with electric field gradients (12 atoms, 120 k-points): 39 s on 4 vCPUs (Intel Xeon).", "r²SCAN+rVV10 single point (12 atoms, 120 k-points): 48 s on 4 vCPUs (Intel Xeon).", "Together these used 5.8 vCPU-minutes."]}}